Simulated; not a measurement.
{"material": "amorphous Ge₀.₈Al₀.₂O₁.₉ on GaN", "family": "amorphous insulators on GaN and silicon carbide", "design": {"channel": "GaN", "host": "Ge", "guest": "Al", "share": 0.2, "nitrogen": 0}, "what": "band alignment of amorphous Ge₀.₈Al₀.₂O₁.₉ on GaN(0001)", "method": "The line-up is the mean of 10 stacks in r²SCAN, and the insulator's edges are the median of 6 vibrating cells in dielectric-dependent PBE0. All were quenched with the learned potential PET-MAD. The channel's edges are HSE06's, with spin–orbit coupling. The code is our DFT code, but for the channel's lattice and spin–orbit shift and the permittivity, which are VASP's. The interfaces are abrupt, with no interlayer. A stack has a gap if r²SCAN gives it over 0.3 eV at its one k-point. The others are averaged in, and the barriers are unsound if they are the majority. The optical permittivity is from r²SCAN in VASP.", "check_against_measurements": {"summary": "Barriers for holes were compared with 18 photoemission values from three groups, mostly of simple oxides on GaN. A change of insulator within one group's values was 0.63 eV off, against 1.03 eV for predicting no change, but among the metal oxides alone it was hardly better than predicting no change. Barriers for electrons failed the same check (1.6 eV off, no better than no change), and oxynitrides, the interface's own dipole and the other properties are unchecked.", "properties": {"barrier for holes": {"bar": "missed, with an error in a change of 0.63 eV, where 0.5 was allowed and predicting no change gives 1.03", "least_change_taken_as_resolved": "0.65 eV"}}, "failed": {"barrier for electrons": "an error in a change of 1.63 eV, against a bar of 0.50 and 1.60 for predicting no change"}}, "known_limit": "Against 12 measured cases on GaN and SiC, ten of this method's conduction edges were within about 0.8 eV, as often high as low. MgO's was about 3 eV too low, and that of an oxide of Al and Ti 1.5 eV too high. So a change in the barrier for electrons between insulators was no better than predicting none.", "caveats": ["By our own rule, a cell is partly crystallised if its cations' strongest Bragg peak is over half a perfect crystal's. Glassy ones have 0.15 to 0.4 of it, and some lie between.", "The hybrid's gaps of these glasses can miss those of real films by about 2 eV either way. Silica's is 9.9 eV against a measured 8.9 (Afanas'ev and Stesmans, 2000), and MgO's barriers on GaN are 2.3 eV for holes and 0.1 for electrons, against a measured 1.2 and 2.8 (Supardan and colleagues, 2019)."], "percent_of_stacks_with_a_gap": 100.0, "channel_gap_ev": 3.154, "values": {"electron_barrier_ev": 1.319, "hole_barrier_ev": 2.085, "insulator_gap_ev": 6.558, "density_g_cm3": 3.437, "optical_permittivity": 2.549}, "standard_errors_of_sampling": {"electron_barrier_ev": 0.199, "hole_barrier_ev": 0.229, "insulator_gap_ev": 0.228, "density_g_cm3": 0.077, "optical_permittivity": 0.037}, "partly_crystallised_but_counted_with_the_rest": {"stacks": "0 of 10", "cells_of_the_glass": "0 of 6"}, "definitions": "The barrier for holes is the channel's valence edge less the insulator's, and that for electrons is the insulator's conduction edge less the channel's. By our own rule, the glass's valence edge passes over one filled level for every 20 anions, which in oxides usually puts it 0.2 to 0.7 eV under the highest, and with nitrogen can put it further. Its conduction edge passes over up to as many empty levels that are spread over fewer than ten atoms.", "run_times": ["r²SCAN and HSE06 on the channel's crystal in our DFT code (4 atoms): 11 s on 16 vCPUs (Intel Xeon).", "melt, quench and vibrations of the glass with PET-MAD, 6 runs (116 atoms): 2,200 to 2,791 s each on 4 vCPUs (AMD EPYC).", "r²SCAN relaxation of the glass in our DFT code, 6 runs (116 atoms): 243 to 450 s each on 16 vCPUs (Intel Xeon).", "levels of the glass in our DFT code, once with HSE06 and twice with dielectric-dependent PBE0, 6 runs (116 atoms): 543 to 1,738 s each on 16 vCPUs (Intel Xeon).", "melt and quench of the insulator on the channel with PET-MAD, 10 runs (293 atoms): 981 to 2,770 s each on 16 vCPUs (AMD EPYC, Intel Xeon).", "r²SCAN relaxation of the stack in our DFT code, 10 runs (383 atoms): 373 to 1,180 s each on 16 vCPUs (Intel Xeon)."]}